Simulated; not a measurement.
{"formula": "ScAlCO", "space_group": "R-3m", "property": "relaxed structure and formation energy", "method": {"name": "r²SCAN", "program": "dft", "known_error": "On compounds other than oxides and halides in our tests, it missed measured formation enthalpies by 0.06 eV per atom and volumes by 1.6% on average. Its competing phases and elements may have used any of our builds. Put on one zero, their energies agreed within 0.13 meV per atom in nine of ten, but about one magnetic run in fifty ended in another state."}, "notes": ["A learned potential took the relaxation's first steps, and DFT finished it. No distortion of lower symmetry was looked for, except any that an order of spins or orbitals brings, so the crystal may be unstable against one.", "The hull is built from a list of measured and predicted phases of these elements, in the same method. Most of those were relaxed by a learned potential and then loosely by DFT, which in a few left the potential's cell as it was.", "In our tests the cohesive energies of 22 transition metals missed by 0.4 eV per atom on average, and a compound carries its elements' errors in proportion.", "A label such as Sc1 counts that element's sites, in the structure's order.", "A real form can lie above another if it is made at high pressure or temperature. DFT can also misrank two forms, as r²SCAN puts rutile above anatase, and hcp Co above bcc."], "caution": "Some of these results are doubtful; see the notes after them.", "structure": {"cell": {"a": 3.27, "c": 30.08}, "sites": [["Sc", "3a", 0, 0, 0], ["Sc", "3b", 0, 0, 0.5], ["Al", "6c", 0, 0, 0.2391], ["C", "6c", 0, 0, 0.1181], ["O", "6c", 0, 0, 0.3002]], "relaxed_in": "r²SCAN", "before_relaxation": {"source": "a measured one from the Crystallography Open Database", "space_group": "R-3m", "cell": {"a": 3.26, "c": 30.116}, "sites": [["Sc", "3a", 0, 0, 0], ["Sc", "3b", 0, 0, 0.5], ["Al", "6c", 0, 0, 0.2392], ["C", "6c", 0, 0, 0.1182], ["O", "6c", 0, 0, 0.3003]]}}, "values": {"formation_energy_eV_per_atom": -1.915, "energy_above_hull_meV_per_atom": 15, "cohesive_energy_eV_per_atom": 6.43, "band_gap_eV": 0.62, "gap_is_direct": false, "least_direct_gap_eV": 1.46, "density_g_per_cm3": 3.58, "volume_Å3_per_atom": 11.6, "magnetic_order": "none", "dimensions_of_bonding": 3, "is_polar": false, "nearest_neighbours_Å": {"Al–O": 1.84, "Al–C": 2.02, "Sc–O": 2.13, "Sc–C": 2.39}, "neighbours": {"Sc1": "6 O at 2.13 Å [ScO₆ octahedron, angles 80 to 100°]", "Sc2": "6 C at 2.39 Å and 6 Al at 2.88 Å [ScC₆ octahedron, angles 86 to 94°]", "Al": "1 O at 1.84 Å, 3 C at 2.02 Å and 3 Sc at 2.88 Å [AlOC₃ tetrahedron]", "C": "3 Al at 2.02 Å and 3 Sc at 2.39 Å", "O": "1 Al at 1.84 Å and 3 Sc at 2.13 Å"}, "shortest_distances_of_other_pairs_Å": {"Sc–Sc": 3.27, "Al–Al": 3.27}, "lowest_mixture_of_other_formulas": [{"formula": "ScAl3C3", "space_group": "P6_3/mmc", "share_of_atoms": 0.583, "formation_energy_eV_per_atom": -0.492, "structure_is_from": "the Materials Project"}, {"formula": "Sc2O3", "space_group": "Ia-3", "share_of_atoms": 0.417, "formation_energy_eV_per_atom": -3.857, "structure_is_from": "the Materials Project"}], "energy_above_that_mixture_meV_per_atom": -21}, "measured": ["Measured at an unlisted temperature: a = 3.260 Å and c = 30.116 Å (Schroeder and Hillebrecht, Journal of the American Chemical Society, 2009; COD 4104920). The relaxed volume is 0.5% larger. In the measured cell, the relaxed fractional coordinates put every atom within 0.01 Å of its measured place.", "Measured: volume 11.55 Å³/atom (293 K, diffraction)."], "notes_on_the_results": {"notes": ["With a gap as narrow as this crystal's, r²SCAN can put the wrong valley lowest, as it does in Ge.", "Through its 6 O, Sc1 shares edges with 6 Sc, and corners with 6 Al. Through its 6 C, Sc2 shares edges with 6 Sc and 6 Al, and corners with 6 Al. Through its 3 C and 1 O, Al shares edges with 3 Sc, and corners with 6 Sc and 6 Al (Al–C–Al 108°).", "The formation energy is relative to hcp Sc (ferromagnetic in r²SCAN, unlike the real metal; the moments lower that metal by about 40 meV per Sc atom), fcc Al, graphite and O₂ molecules.", "The crystal lies 15 meV per atom above another structure of this formula, one from the Materials Project in space group P6_3mc. That structure has a formation energy of −1.930 eV per atom and 11.6 Å³ per atom, and is listed with 8 atoms in its primitive cell. On its own mesh of k-points, that structure's gap is 1.5 eV in r²SCAN. The Materials Project or the COD lists a sample in that space group.", "The relaxed crystal is itself among the listed phases, one from the Materials Project, and the Materials Project or the COD lists a sample in its space group.", "No moments survive from a start with parallel spins.", "The band gap is indirect, from Γ to the zone-boundary point k = (0, 0.5, 1). The least direct gap lies at Γ. Here k is in the reciprocal axes of the conventional cell.", "At its size, the gap in r²SCAN is typically 20 to 40% too narrow, by our tests, and can be under half the real one."]}, "run_times": {"relaxation_and_ground_state": ["r²SCAN single point, 3 runs (8 atoms): from 6 s (512 k-points) to 7 s (98 k-points, spin-polarised) on 4 vCPUs (AMD EPYC), summing to 19 s.", "r²SCAN relaxation (8 atoms, 196 k-points, 4 steps): 7 s on 4 vCPUs (AMD EPYC).", "r²SCAN single point with band energies, 2 runs (8 atoms, 256 k-points): 4 s (bands at 13 k-points) and 8 s (bands at 140 k-points) on 4 vCPUs (AMD EPYC).", "Together these used 2.5 vCPU-minutes."]}}